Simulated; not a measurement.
{"formula": "BaSr7Cu4Co4O24", "space_group": "Cm", "property": "band gap", "method": {"name": "HSE06, without phonons or spin–orbit coupling", "program": "dft", "known_error": "In our tests HSE06 left no gap in two magnets that are measured to have one of about 1 eV or more."}, "notes": ["The calculation keeps the crystal's symmetry, so it could miss a gap that needs orbitals or charges to order, or atoms to pair.", "The remaining notes are on the crystal's structure and ground state.", "r²SCAN+U can choose the wrong magnetic order, or give one to a crystal that really has none.", "With a U, an order of the d orbitals can distort a crystal far more than it really does."], "caution": "Some of these results are doubtful; see the notes after them.", "structure": {"cell": {"a": 10.911, "b": 10.903, "c": 7.646, "beta": 90.01}, "sites": [["Ba", "2a", 0, 0, 0], ["Sr", "2a", 0.0008, 0, 0.502], ["Sr", "2a", 0.4962, 0, 0.0006], ["Sr", "2a", 0.4957, 0, 0.5025], ["Sr", "4b", 0.2484, 0.248, 0.5023], ["Sr", "4b", 0.2485, 0.2478, 0.0001], ["Cu", "2a", 0.2486, 0, 0.2518], ["Cu", "2a", 0.2489, 0, 0.7508], ["Cu", "4b", 0.4981, 0.2496, 0.7509], ["Co", "2a", 0.7469, 0, 0.2525], ["Co", "2a", 0.7468, 0, 0.7507], ["Co", "4b", 0.498, 0.2491, 0.2525], ["O", "2a", 0.25, 0, 0.5017], ["O", "2a", 0.2542, 0, 0.0009], ["O", "2a", 0.745, 0, 0.0014], ["O", "2a", 0.7462, 0, 0.5019], ["O", "4b", 0.1255, 0.1285, 0.745], ["O", "4b", 0.1246, 0.3762, 0.7511], ["O", "4b", 0.1252, 0.379, 0.2523], ["O", "4b", 0.1269, 0.1281, 0.2561], ["O", "4b", 0.3684, 0.3769, 0.2552], ["O", "4b", 0.3687, 0.3736, 0.7456], ["O", "4b", 0.3734, 0.1241, 0.2526], ["O", "4b", 0.3751, 0.1246, 0.7501], ["O", "4b", 0.498, 0.2463, 0.0118], ["O", "4b", 0.4979, 0.2491, 0.4916]], "relaxed_in": "r²SCAN+U (U = 2.3 eV on Co)", "starting_structure": "a calculated one from the Materials Project"}, "values": {"band_gap_eV": 0.0, "sizes_of_the_largest_moments_within_atomic_spheres_μB": {"Co": 3.07, "Cu": 0.88, "O": 0.34}}, "ground_state": {"method": "r²SCAN+U", "program": "dft", "energy_above_hull_meV_per_atom": 118, "band_gap_eV": 0.0, "magnetic_order": "ferrimagnetic"}, "notes_on_the_results": {"notes": ["Neither spin has a gap at the Fermi level in HSE06.", "HSE06's run for the gap ends with other moments than the ground state's: the moment on one Cu goes from 0.13 to 0.81 μB.", "The remaining notes are on the crystal's structure and ground state.", "The crystal's structure is within 0.1 Å of space group R3m.", "The crystal's relaxation began in space group R3m with 40 atoms in the primitive cell, and didn't keep that symmetry.", "The crystal comes out as a metal with its U, which suits insulators: a U favours moments, and an order of charges or orbitals that would open a gap can be missed."]}, "run_times": {"this_property": ["HSE06 single point with band energies, 2 runs (40 atoms, 32 k-points, bands at 8 k-points, spin-polarised): 14 to 25 min each on 32 vCPUs (Intel Xeon).", "PBEsol+U single point, 6 runs (40 atoms, 8 k-points, spin-polarised): 39 s to 2.9 min each on 4 vCPUs (Intel Xeon), summing to 11 min.", "PBEsol+U search for the lowest filling of the orbitals (40 atoms, 8 k-points, spin-polarised, light settings): 91 s on 16 vCPUs (AMD EPYC).", "Together these used 22 vCPU-hours."]}}